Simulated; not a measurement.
{"formula": "RhSbP", "space_group": "P2_1/c", "property": "point defect", "of": {"defect": "As on P's site"}, "method": {"name": "HSE06 supercell at one k-point, with the atoms held where r²SCAN left them after a search in PBEsol, and corrected for its size", "program": "VASP 6.6.1, with our DFT code for the band gap and the permittivities, and pydefect 0.10.1 for the correction"}, "notes": ["Charges from +2 to −2 were calculated, in a supercell of 72 atoms whose images lie 11.5 Å apart. There, at one mean-value k-point, away from Γ, VASP relaxed 15 defect structures with PBEsol, and then, with r²SCAN, the best at each charge that the defect held. A relaxation stops, often at its first step in the second functional, once it is predicted to gain under 4 meV more in the first or 8 meV in the second, and that gain is counted. One that runs out of steps may have up to 50 meV left. The size correction (after Kumagai and Oba) uses a static permittivity of 30 to 32 by axis.", "An electron that might trap itself beside it wasn't sought. Only the nearest neighbours are listed, so longer bonds may be left out."], "caution": "The crystal's structure or ground state is in some doubt; see the notes after the results.", "structure": {"cell": {"a": 6.239, "b": 6.199, "c": 6.256, "beta": 113.52}, "sites": [["Rh", "4e", 0.2058, 0.0158, 0.2032], ["Sb", "4e", 0.3421, 0.6237, 0.1402], ["P", "4e", 0.1488, 0.1364, 0.8273]], "relaxed_in": "r²SCAN", "starting_structure": "a calculated one from the Alexandria database"}, "values": {"host_band_gap_eV": 0.73, "stable_charges": [0], "transition_levels": []}, "ground_state": {"method": "r²SCAN", "program": "our DFT code", "energy_above_hull_meV_per_atom": 0, "magnetic_order": "none"}, "notes_on_the_results": {"notes": ["VASP then ran HSE06 on one of the defect's structures and on the perfect cell, with the atoms held. Those are the states that were stable in r²SCAN or might become so, and the hybrid hasn't tested any other charge. The valence-band top is the perfect cell's highest level, moved by r²SCAN's step from its k-point to the true top, and the gap of 0.7 eV is HSE06's by our DFT code. These values leave out spin–orbit coupling, which narrows the ground state's gap by 0.04 eV.", "The defect is neutral at every Fermi level, with no level found in the gap. No positive state was found to be stable in the gap. No negative state was found to be stable in the gap.", "Counting from the valence-band top, the study from r²SCAN's energies, in the same gap, has no level in the gap.", "At a charge of 0, it has 3 Rh at 2.43 Å and 1 Sb at 2.62 Å, where P had 3 Rh at 2.35 Å and 1 Sb at 2.56 Å.", "The remaining notes are on the crystal's structure and ground state.", "Without spin–orbit coupling, a narrow gap in r²SCAN of a compound of Sb, Te, Hg or Tl can be too wide as well as too narrow."], "on_the_method": {"known_error": "This sort of defect wasn't checked systematically, but donors' levels deeper than 0.1 eV were 0.3 eV from measured ones on average, and anion vacancies' 0.5 eV."}}, "run_times": {"this_property": ["Our DFT code, r²SCAN single point (12 atoms, 48 k-points): 12 s on 4 vCPUs (AMD EPYC).", "Our DFT code, HSE06 single point with band energies (12 atoms, 72 k-points, bands at 8 k-points): 3.5 min on 16 vCPUs (AMD EPYC).", "Our DFT code, r²SCAN single point with band energies (12 atoms, 96 k-points, bands at 4 k-points): 10 s on 4 vCPUs (AMD EPYC).", "Our DFT code, r²SCAN DFPT Γ-point phonons, permittivity and Born charges with their ground state (12 atoms, 180 k-points, 900-point k-mesh for the density and further k-points of its own for the field's response): 3.4 min on 16 vCPUs (AMD EPYC).", "pydefect, finite-size charge corrections, 12 runs: 2 to 3 s each on 4 vCPUs (AMD EPYC), summing to 30 s.", "Its runs, timed or not, include those on the perfect crystal, and the semilocal search for the defect's structures."]}}